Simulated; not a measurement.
{"formula": "ScSe2", "space_group": "C2/m", "property": "point defect", "of": {"defect": "F on Se's site", "site": ["Se", "4i", 0.459, 0, 0.7884]}, "method": {"name": "HSE06 supercell at one k-point, with the atoms held where r²SCAN left them after a search in PBEsol, and corrected for its size", "program": "VASP 6.6.1, with our DFT code for the band gap and the permittivities, and pydefect 0.10.1 for the correction"}, "notes": ["Charges from +1 to −1 were calculated, in a supercell of 48 atoms whose images lie 9.5 Å apart. There, at one mean-value k-point, away from Γ, VASP relaxed eleven defect structures with PBEsol, and then, with r²SCAN, the best at each charge that the defect held. A relaxation stops, often at its first step in the second functional, once it is predicted to gain under 4 meV more in the first or 8 meV in the second, and that gain is counted. One that runs out of steps may have up to 50 meV left. The size correction (after Kumagai and Oba) uses a static permittivity of 12 to 24 by axis. Of two sites it is on the one that is lowest at a charge of +1, by 0.01 eV in PBEsol. Its other charges were started only there, and on another site its levels may differ.", "Only the nearest neighbours are listed, so longer bonds may be left out."], "caution": "Some of these results are doubtful; see the notes after them.", "values": {"host_band_gap_eV": 0.9, "stable_charges": null, "transition_levels": [{"charges": "0/-1", "above_valence_band_eV": null, "below_conduction_band_eV": null}]}, "structure": {"cell": {"a": 14.258, "b": 3.891, "c": 5.368, "beta": 99.61}, "sites": [["Sc", "4i", 0.1761, 0, 0.2168], ["Se", "4i", 0.1872, 0, 0.7228], ["Se", "4i", 0.459, 0, 0.7884]], "relaxed_in": "r²SCAN", "starting_structure": "a calculated one from the Alexandria database"}, "ground_state": {"method": "r²SCAN", "program": "our DFT code", "energy_above_hull_meV_per_atom": 58, "magnetic_order": "none"}, "notes_on_the_results": {"notes": ["VASP then ran HSE06 on two of the defect's structures and on the perfect cell, with the atoms held. Those are the states that were stable in r²SCAN or might become so, and the hybrid hasn't tested any other charge. The valence-band top is the perfect cell's highest level, moved by r²SCAN's step from its k-point to the true top, and the gap of 0.9 eV is HSE06's by our DFT code.", "As the Fermi level rises through the gap, the defect's charge seems to go from 0 to −1. (0/−1) isn't settled, and came out shallow: no deeper state of its hole was found, and a hydrogen-like model with a calculated band mass of 0.42 free-electron masses binds it by roughly 0.019 eV. No positive state was found to be stable in the gap.", "Counting from the valence-band top, the study from r²SCAN's energies, in the same gap, has (0/−1) shallow, about 0.019 eV from the valence-band top by a hydrogen-like model. Not all of that study's levels are settled.", "At a charge of −1, it has 2 Sc at 2.03 Å, where Se had 1 Se at 2.38 Å and 2 Sc at 2.73 Å (of which 1 Se is now 2.93 Å away), and lies 0.9 Å off the site.", "In HSE06 some of the charge is in a band at a charge of 0, so that state is left out.", "These further numbers aren't settled. A state at a charge of 0 isn't counted, since some of the charge is in a band. If it is counted, then by HSE06's own states, at 0 and −1, (0/−1) lies 0.15 eV inside the valence band. The energy of so spread a hole depends on the cell. At its one k-point, the perfect crystal's highest filled level lies 0.36 eV below the valence-band top, and the hole gains up to 0.11 eV by exchange with itself.", "The study in r²SCAN has this doubt. By a count of its electrons it could be a donor, but no run at a positive charge gave a state that is counted. r²SCAN's valence band lies above HSE06's, and may cover a donor level. So any level near that band may be wrong, and a positive charge may be stable.", "The remaining notes are on the crystal's structure and ground state.", "In r²SCAN, a gap as narrow as this crystal's is often half the real one, or less."], "on_the_method": {"known_error": "Twenty donors' levels were 0.13 eV from measured ones on average, but the eight deeper than 0.1 eV were 0.3 off and the worst 1.2."}}, "run_times": {"this_property": ["Our DFT code, r²SCAN single point (6 atoms, 72 k-points): 6 s on 4 vCPUs (AMD EPYC).", "Our DFT code, HSE06 single point with band energies (6 atoms, 135 k-points, bands at 6 k-points): 2.0 min on 16 vCPUs (AMD EPYC).", "Our DFT code, r²SCAN single point with band energies (6 atoms, 144 k-points, bands at 4 k-points): 7 s on 4 vCPUs (AMD EPYC).", "Our DFT code, r²SCAN DFPT Γ-point phonons, permittivity and Born charges with their ground state (6 atoms, 162 k-points, further k-points of its own for the field's response): 33 s on 16 vCPUs (AMD EPYC).", "pydefect, finite-size charge corrections, 19 runs: 2 to 4 s each on 4 vCPUs (AMD EPYC), summing to 51 s.", "Its runs, timed or not, include those on the perfect crystal, and the semilocal search for the defect's structures."]}}